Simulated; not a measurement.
{"formula": "V6SiC3", "space_group": "P2_1/m", "property": "Bader charges", "method": {"name": "r²SCAN, with Bader's analysis of the density", "program": "our DFT code", "known_error": "In our tests on over 100 crystals, our DFT code's and VASP's mean charges of an element differed by 0.01 e in the median, and by about 0.3 e at most, in perchlorates, where our DFT code's match a calculation with all the electrons."}, "notes": ["Sites are numbered by element in the order of the structure's list, and are given only where an element's atoms differ by 0.05 e or more.", "A Bader charge is not an oxidation state: in a salt it's usually smaller, and in an alloy it also counts how the atoms share the space.", "Our own script averages the atoms' charges, and gives any maximum of the density on a bond between two like atoms of a non-metal or metalloid to those atoms.", "Electrons between the atoms, as in an electride, count as an atom's unless the density has a maximum there."], "values": {"mean_charges_e": {"V": 1.12, "Si": -1.21, "C": -1.83}, "charges_of_unlike_sites_e": {"V1": 1.15, "V2": 1.31, "V3": 0.98, "V4": 1.12, "V5": 1.04, "V6": 1.12}, "mean_basin_volumes_Å3": {"V": 9.6, "Si": 16.7, "C": 11.2}}, "structure": {"cell": {"a": 8.692, "b": 2.986, "c": 8.789, "beta": 108.61}, "sites": [["V", "2e", 0.012, 0.25, 0.3831], ["V", "2e", 0.1171, 0.25, 0.9517], ["V", "2e", 0.3478, 0.25, 0.533], ["V", "2e", 0.5802, 0.25, 0.9209], ["V", "2e", 0.7053, 0.25, 0.2477], ["V", "2e", 0.8049, 0.25, 0.7442], ["Si", "2e", 0.4335, 0.25, 0.2997], ["C", "2e", 0.039, 0.25, 0.152], ["C", "2e", 0.3421, 0.25, 0.9162], ["C", "2e", 0.8335, 0.25, 0.5075]], "relaxed_in": "r²SCAN", "starting_structure": "a calculated one from the Alexandria database"}, "ground_state": {"method": "r²SCAN", "program": "our DFT code", "energy_above_hull_meV_per_atom": 91, "magnetic_order": "none"}, "run_times": {"this_property": ["Our DFT code, r²SCAN single point with Bader charges (20 atoms, 416 k-points): 30 s on 16 vCPUs (AMD EPYC)."]}}